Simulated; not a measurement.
{"material": "AuSn on CdTe(001)", "family": "metallic compounds on III–V and II–VI semiconductors", "design": {"semiconductor": "CdTe", "face": "(001)", "contact": "AuSn"}, "name": "AuSn on CdTe(001)", "semiconductor": "CdTe", "semiconductor_face": "(001)", "contact": "AuSn", "contact_structure": "relaxed from COD 1510301", "contact_space_group": "P6_3/mmc", "spin": "none, so any magnetic order is left out", "terminating_element": null, "segregated_element": null, "method": "Periodic cells of alternating semiconductor and contact, each with two interfaces and its own orientation of the contact, which takes the strain. The learned potential PET-MAD chose each cell's endings and arrangement. Our DFT code then relaxed all but the semiconductor's middle in r²SCAN (PAW, 480 eV). A barrier joins r²SCAN's Fermi level to the bulk's HSE06 band edges through the electrostatic potential in that middle, with spin–orbit coupling in the valence edge. It and the interface energy are means of the cell's two interfaces. The interface energy is against the bulk semiconductor and the strained contact, whose strain energy is the learned potential's, at the chemical potentials given, and against the pure element for any added atoms. A relaxation has settled once its forces are under 0.12 eV/Å and the next step promises under 0.03 eV, or once they are under 0.35 eV/Å and two steps have gained under 0.03 eV.", "check_against_measurements": {"summary": "This method failed its comparison with measurements on such contacts. Against 47 published barriers of cleanly laid contacts on III–V crystals, nearly all pure metals and two on an antimony-covered face, it was 0.30 eV off (root mean square), and 0.19 eV too low on average. The difference between two contacts on one crystal was 0.22 eV off, which is worse than the 0.17 eV of predicting none, though the difference between two semiconductors under one metal did beat that. These compounds, the ordered alloys and interface energies are unchecked. So these values are this method's, and aren't known to be a real contact's.", "properties": {}}, "notes": ["with one cell, the barrier is that of the arrangement found, and another search could give a different one", "every interface is clean and at 0 K; the search lets the outer 3 to 4 Å of each crystal mix, which for a reactive metal can take up most or all of the contact, as that may be only 11 Å thick", "the search is short and can miss the lowest arrangement, and the barriers have no image lowering or band bending", "the k-mesh is shifted to leave out the zone's centre, so states at a band's very edge aren't sampled; a negative barrier means that the Fermi level lies in the band, and its size is rough", "VASP supplied the band edges' small steps from the k-mesh to the true extrema, and the spin–orbit shift", "the comparison with measurements above has no II–VI crystal; in a separate one, electron barriers on ZnS, ZnTe and CdTe were nearly 0.4 eV too low"], "caution": "Some of these results are doubtful; see the notes after them.", "electron_barrier_eV": 0.52, "hole_barrier_eV": 0.73, "hse06_band_gap_eV": 1.24, "interface_energy_J_per_m2": 0.59, "values_are": "means over the cells", "cells_without_a_result": 0, "barrier_standard_error_eV": 0.14, "barrier_standard_error_is": "from the 0.14 eV by which such a contact's cells usually scatter", "chemical_potentials_against_the_elements_eV": {"Cd": -0.57, "Te": -0.57, "Au": -0.19, "Sn": -0.19}, "cells": [{"contact_face": "(10-11)", "contact_strains_percent": [0.4, -2.9], "area_angstrom2": 86.1, "formula": "Au29Cd28Sn30Te32", "electron_barrier_eV": 0.52, "hole_barrier_eV": 0.73, "interface_energy_J_per_m2": 0.59, "rough_electron_barriers_at_the_semiconductors_upper_and_lower_faces_from_the_field_in_its_middle_eV": [0.44, 0.59], "k_mesh": [4, 4, 1], "largest_force_eV_per_angstrom": 0.085, "relaxation_settled": true, "thickest_mixed_layer_angstrom": 0.0, "contact_atoms": 59, "contact_atoms_over_3.6_angstrom_from_the_semiconductors": 47, "structure_from_the_learned_potential": {"lattice_angstrom": [[9.278, 0.0, 0.0], [0.0, 9.278, 0.0], [-3.399, -4.462, 41.113]], "species": ["Sn", "Sn", "Sn", "Au", "Au", "Au", "Au", "Sn", "Sn", "Au", "Sn", "Sn", "Sn", "Au", "Sn", "Au", "Te", "Te", "Te", "Te", "Cd", "Cd", "Cd", "Cd", "Te", "Te", "Te", "Te", "Cd", "Cd", "Cd", "Cd", "Te", "Te", "Te", "Te", "Cd", "Cd", "Cd", "Cd", "Te", "Te", "Te", "Te", "Cd", "Cd", "Cd", "Cd", "Te", "Te", "Te", "Te", "Cd", "Cd", "Cd", "Cd", "Te", "Te", "Te", "Te", "Cd", "Cd", "Cd", "Cd", "Te", "Te", "Te", "Te", "Cd", "Cd", "Cd", "Cd", "Te", "Te", "Te", "Te", "Au", "Au", "Sn", "Au", "Sn", "Au", "Sn", "Sn", "Sn", "Sn", "Au", "Au", "Au", "Sn", "Sn", "Au", "Au", "Au", "Sn", "Sn", "Sn", "Sn", "Au", "Au", "Au", "Sn", "Sn", "Sn", "Au", "Au", "Au", "Sn", "Sn", "Sn", "Au", "Au", "Au", "Sn", "Sn", "Sn", "Au", "Au", "Au"], "cartesian_positions_angstrom": [[0.176, 2.009, -17.264], [3.296, 8.282, -17.122], [6.284, 4.991, -16.862], [1.961, 3.653, -15.853], [8.008, 6.881, -15.692], [4.983, 0.708, -15.541], [3.461, 7.958, -14.361], [0.676, 8.514, -14.532], [3.755, 5.218, -14.424], [0.289, 1.919, -14.338], [6.878, 2.113, -14.169], [9.328, 4.847, -14.166], [6.181, 7.834, -13.847], [6.455, 4.801, -14.01], [2.978, 1.778, -13.595], [1.523, 6.607, -12.68], [6.899, 0.332, -11.584], [2.425, 4.29, -11.424], [2.384, 8.967, -11.373], [6.954, 5.342, -11.367], [9.214, 9.253, -9.904], [9.289, 4.626, -9.91], [4.726, 4.643, -9.808], [4.736, 9.205, -9.761], [9.256, 2.301, -8.255], [0.021, 6.956, -8.233], [4.648, 2.301, -8.201], [4.662, 6.932, -8.113], [6.968, 2.317, -6.557], [7.02, 6.958, -6.542], [2.3, 2.317, -6.578], [2.304, 6.968, -6.544], [6.959, 4.639, -4.92], [6.959, 9.278, -4.92], [2.32, 4.639, -4.92], [2.32, 9.278, -4.92], [0.0, 0.0, -3.28], [0.0, 4.639, -3.28], [4.639, 0.0, -3.28], [4.639, 4.639, -3.28], [0.0, 2.32, -1.64], [0.0, 6.959, -1.64], [4.639, 2.32, -1.64], [4.639, 6.959, -1.64], [2.32, 6.959, 0.0], [2.32, 2.32, 0.0], [6.959, 6.959, 0.0], [6.959, 2.32, 0.0], [2.32, 9.278, 1.64], [2.32, 4.639, 1.64], [6.959, 9.278, 1.64], [6.959, 4.639, 1.64], [4.639, 4.639, 3.28], [4.639, 0.0, 3.28], [9.278, 4.639, 3.28], [9.278, 0.0, 3.28], [4.639, 6.959, 4.92], [4.639, 2.32, 4.92], [9.278, 6.959, 4.92], [9.278, 2.32, 4.92], [6.957, 2.342, 6.564], [6.959, 6.993, 6.559], [2.321, 2.346, 6.528], [2.321, 6.928, 6.549], [2.333, 0.01, 8.128], [6.955, 9.299, 8.226], [2.336, 4.62, 8.218], [6.951, 4.67, 8.227], [4.607, 0.034, 9.818], [0.058, 9.244, 9.778], [9.289, 4.458, 9.824], [4.655, 4.601, 9.894], [4.207, 7.007, 11.472], [0.15, 6.899, 11.444], [9.279, 2.21, 11.525], [4.565, 2.29, 11.563], [6.819, 6.85, 11.75], [2.146, 3.177, 13.002], [6.902, 2.158, 13.566], [3.653, 7.958, 14.214], [0.858, 7.931, 14.161], [6.821, 4.83, 14.273], [3.927, 4.833, 14.281], [0.277, 4.567, 14.508], [3.129, 1.276, 14.836], [6.337, 7.516, 14.537], [8.125, 0.196, 15.152], [2.067, 6.118, 15.964], [5.166, 2.867, 15.88], [0.685, 1.451, 16.808], [3.91, 7.744, 17.203], [0.44, 4.176, 17.321], [3.692, 1.215, 17.66], [6.713, 7.439, 17.372], [6.905, 4.582, 17.233], [9.382, 7.046, 17.766], [3.24, 4.057, 17.706], [6.539, 0.932, 17.444], [5.033, 5.785, 19.035], [8.165, 2.602, 19.009], [1.682, 9.043, 18.87], [0.589, 4.466, 20.239], [3.582, 1.348, 20.43], [6.765, 7.551, 20.359], [3.369, 4.228, 20.665], [6.422, 1.052, 20.507], [0.37, 7.284, 20.653], [3.147, 7.088, 20.75], [6.177, 3.833, 20.814], [9.263, 0.794, 20.885], [7.958, 5.599, 22.075], [1.75, 2.584, 22.207], [4.799, 8.806, 22.221], [3.511, 4.299, 23.574], [6.568, 1.191, 23.589], [0.456, 7.304, 23.557], [6.34, 3.976, 23.699], [9.409, 0.95, 23.741], [3.23, 7.046, 23.775]]}, "structure_relaxed_in_r2scan": {"lattice_angstrom": [[9.278, 0.0, 0.0], [0.0, 9.278, 0.0], [-3.385, -4.447, 41.177]], "species": ["Sn", "Sn", "Sn", "Au", "Au", "Au", "Au", "Sn", "Sn", "Au", "Sn", "Sn", "Sn", "Au", "Sn", "Au", "Te", "Te", "Te", "Te", "Cd", "Cd", "Cd", "Cd", "Te", "Te", "Te", "Te", "Cd", "Cd", "Cd", "Cd", "Te", "Te", "Te", "Te", "Cd", "Cd", "Cd", "Cd", "Te", "Te", "Te", "Te", "Cd", "Cd", "Cd", "Cd", "Te", "Te", "Te", "Te", "Cd", "Cd", "Cd", "Cd", "Te", "Te", "Te", "Te", "Cd", "Cd", "Cd", "Cd", "Te", "Te", "Te", "Te", "Cd", "Cd", "Cd", "Cd", "Te", "Te", "Te", "Te", "Au", "Au", "Sn", "Au", "Sn", "Au", "Sn", "Sn", "Sn", "Sn", "Au", "Au", "Au", "Sn", "Sn", "Au", "Au", "Au", "Sn", "Sn", "Sn", "Sn", "Au", "Au", "Au", "Sn", "Sn", "Sn", "Au", "Au", "Au", "Sn", "Sn", "Sn", "Au", "Au", "Au", "Sn", "Sn", "Sn", "Au", "Au", "Au"], "cartesian_positions_angstrom": [[0.173, 2.004, -17.291], [3.336, 8.285, -17.206], [6.281, 4.959, -16.875], [1.965, 3.69, -15.855], [8.028, 6.836, -15.758], [5.044, 0.706, -15.587], [3.503, 7.913, -14.464], [0.706, 8.466, -14.568], [3.77, 5.178, -14.374], [0.307, 1.878, -14.464], [6.908, 2.074, -14.172], [9.33, 4.866, -14.16], [6.215, 7.846, -13.896], [6.474, 4.756, -13.999], [2.989, 1.747, -13.654], [1.592, 6.62, -12.711], [6.885, 0.358, -11.572], [2.357, 4.328, -11.37], [2.34, 8.975, -11.36], [6.943, 5.4, -11.339], [9.201, 9.273, -9.887], [9.23, 4.613, -9.86], [4.701, 4.665, -9.82], [4.702, 9.211, -9.776], [9.243, 2.299, -8.21], [-0.002, 6.966, -8.21], [4.637, 2.312, -8.205], [4.651, 6.944, -8.106], [6.94, 2.317, -6.555], [6.999, 6.958, -6.543], [2.305, 2.318, -6.578], [2.292, 6.968, -6.552], [6.959, 4.639, -4.92], [6.959, 9.278, -4.92], [2.32, 4.639, -4.92], [2.32, 9.278, -4.92], [0.0, 0.0, -3.28], [0.0, 4.639, -3.28], [4.639, 0.0, -3.28], [4.639, 4.639, -3.28], [0.0, 2.32, -1.64], [0.0, 6.959, -1.64], [4.639, 2.32, -1.64], [4.639, 6.959, -1.64], [2.32, 6.959, 0.0], [2.32, 2.32, 0.0], [6.959, 6.959, 0.0], [6.959, 2.32, 0.0], [2.32, 9.278, 1.64], [2.32, 4.639, 1.64], [6.959, 9.278, 1.64], [6.959, 4.639, 1.64], [4.639, 4.639, 3.28], [4.639, 0.0, 3.28], [9.278, 4.639, 3.28], [9.278, 0.0, 3.28], [4.639, 6.959, 4.92], [4.639, 2.32, 4.92], [9.278, 6.959, 4.92], [9.278, 2.32, 4.92], [6.954, 2.341, 6.568], [6.956, 7.0, 6.564], [2.321, 2.358, 6.525], [2.32, 6.939, 6.546], [2.321, 0.022, 8.1], [6.935, 9.308, 8.224], [2.341, 4.635, 8.192], [6.935, 4.673, 8.211], [4.571, 0.065, 9.816], [0.051, 9.28, 9.766], [9.284, 4.48, 9.789], [4.644, 4.627, 9.896], [4.213, 7.046, 11.465], [0.132, 6.921, 11.356], [9.255, 2.251, 11.482], [4.519, 2.323, 11.544], [6.817, 6.93, 11.739], [2.135, 3.132, 12.966], [6.892, 2.037, 13.614], [3.682, 7.96, 14.232], [0.86, 7.838, 14.143], [6.831, 4.739, 14.386], [3.933, 4.768, 14.266], [0.3, 4.508, 14.513], [3.093, 1.273, 14.852], [6.372, 7.446, 14.52], [8.17, 0.094, 15.256], [2.107, 6.093, 15.979], [5.157, 2.815, 15.887], [0.696, 1.436, 16.846], [3.931, 7.791, 17.172], [0.434, 4.18, 17.334], [3.699, 1.254, 17.722], [6.736, 7.458, 17.405], [6.886, 4.551, 17.272], [9.41, 7.048, 17.764], [3.251, 4.057, 17.711], [6.575, 0.971, 17.453], [5.014, 5.788, 18.998], [8.161, 2.641, 19.069], [1.719, 9.022, 18.897], [0.594, 4.488, 20.247], [3.593, 1.356, 20.471], [6.754, 7.544, 20.358], [3.364, 4.306, 20.752], [6.421, 1.051, 20.528], [0.398, 7.282, 20.684], [3.187, 7.149, 20.712], [6.157, 3.852, 20.833], [9.257, 0.796, 20.886], [7.936, 5.616, 22.078], [1.748, 2.558, 22.174], [4.828, 8.823, 22.268], [3.485, 4.251, 23.641], [6.608, 1.18, 23.616], [0.408, 7.266, 23.63], [6.384, 3.968, 23.739], [9.442, 0.935, 23.753], [3.211, 7.016, 23.661]]}}], "notes_on_the_results": {"notes": ["in cell 1 the two interfaces together are rich in the semiconductor's anions, as the search could choose among a face's endings and add atoms; a real contact with fewer to draw on could have another barrier", "the chemical potentials given are in the middle of the range that the two crystals allow; the search could add or remove atoms at those, as if from a reservoir, and the interface energy includes what that gained; had the two crystals been their only source, with pure elements left over, the same cells would give about 0.8 J/m², or less if those elements reacted in turn", "the calculated gap is 0.2 to 0.4 eV narrower than the measured one"]}, "run_times": ["structure search with the learned potential PET-MAD (119 atoms): 843 s on 16 vCPUs (AMD EPYC).", "r²SCAN relaxation in our DFT code (119 atoms): 177 s on 16 vCPUs (AMD EPYC).", "r²SCAN single point in our DFT code (119 atoms): 476 s on 60 vCPUs (AMD EPYC)."]}